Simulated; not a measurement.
{"material": "amorphous Si₈₀B₂₀ oxynitride with 80% N", "nominal_atomic_percent": {"B": 8.48, "N": 46.06, "O": 11.52, "Si": 33.94}, "how_its_cells_were_made": "The learned potential PET-MAD-S 1.6 cooled 6 melts of about 99 atoms (starting temperature 3800 to 4300 K) at 110 to 120 K/ps, with its pressure corrected to DFT's, to 45% of their starting temperature, and then to 300 K in a few ps. VASP, in r²SCAN+rVV10 without spin, then relaxed each glass's atoms and volume at 0 K. Springs kept the hot anions from pairing. So fast a quench leaves more disorder than a real glass has, and the composition may really crystallise or unmix.", "cell": "Number 6 of 6. One cell's values scatter about the glass's.", "atoms_in_the_cell": {"B": 8, "N": 46, "O": 11, "Si": 34}, "structure": {"method": "A learned potential's quench, last relaxed in r²SCAN+rVV10 by our DFT code.", "cubic_cell_side_angstrom": 10.208, "positions_angstrom": {"B": [[7.62, 9.46, 2.39], [0.49, 1.38, 7.65], [8.04, 3.3, 3.61], [0.32, 7.79, 8.0], [1.73, 2.77, 4.41], [5.46, 3.49, 7.49], [9.06, 5.66, 4.33], [7.11, 6.84, 3.08]], "N": [[0.73, 6.46, 7.64], [9.94, 1.49, 8.87], [7.0, 6.51, 1.53], [4.14, 10.0, 3.12], [2.68, 4.41, 7.84], [9.54, 5.57, 0.87], [2.34, 1.53, 9.7], [5.71, 8.84, 0.12], [2.06, 6.37, 9.99], [4.32, 7.62, 2.38], [2.23, 3.99, 5.01], [5.88, 4.41, 8.48], [4.89, 6.58, 9.88], [8.99, 9.29, 2.77], [2.36, 1.48, 4.66], [8.25, 4.98, 6.9], [8.28, 3.58, 9.54], [5.09, 8.24, 5.29], [7.97, 3.71, 2.22], [3.61, 3.75, 10.01], [6.4, 8.35, 7.75], [2.86, 9.19, 0.54], [4.29, 9.94, 8.51], [4.78, 1.23, 0.61], [7.89, 9.2, 5.48], [3.61, 7.24, 7.68], [1.58, 5.19, 2.53], [10.19, 8.51, 5.08], [0.09, 5.72, 5.01], [1.66, 9.02, 3.06], [5.86, 0.57, 6.29], [5.44, 4.16, 1.22], [2.51, 6.95, 4.89], [6.75, 8.46, 3.08], [0.24, 0.53, 6.54], [6.03, 3.34, 6.22], [9.23, 8.35, 7.66], [8.43, 6.76, 3.75], [0.43, 3.07, 0.9], [7.82, 6.33, 9.11], [3.06, 2.55, 2.28], [1.93, 1.99, 7.27], [6.87, 1.0, 9.03], [2.53, 9.25, 5.87], [0.58, 7.81, 1.12], [7.61, 2.33, 4.56]], "O": [[8.45, 4.37, 4.48], [8.23, 2.35, 7.12], [0.42, 0.34, 1.07], [0.28, 3.89, 6.9], [5.0, 2.07, 4.02], [4.55, 2.37, 7.91], [6.25, 5.7, 3.53], [8.4, 8.34, 10.17], [0.72, 2.82, 3.49], [1.18, 8.63, 8.7], [7.22, 0.3, 1.6]], "Si": [[0.29, 9.24, 2.02], [8.28, 2.04, 8.7], [1.84, 3.63, 6.63], [3.16, 8.92, 2.21], [1.74, 8.08, 10.11], [6.61, 4.85, 2.17], [3.54, 7.83, 6.05], [4.94, 8.11, 8.78], [8.37, 6.75, 0.44], [8.73, 8.38, 4.2], [5.12, 8.62, 3.6], [2.37, 6.08, 8.3], [7.87, 7.95, 8.58], [2.99, 2.87, 8.7], [6.34, 9.08, 6.17], [0.73, 1.57, 0.06], [4.29, 2.84, 1.08], [9.92, 5.4, 6.68], [0.95, 6.12, 1.15], [3.62, 1.38, 3.51], [5.46, 0.85, 7.93], [1.52, 3.44, 2.19], [6.21, 0.27, 0.33], [5.44, 7.44, 1.05], [7.79, 3.52, 6.0], [9.41, 9.37, 6.31], [6.07, 1.93, 5.21], [3.53, 0.34, 9.94], [7.57, 4.83, 8.48], [1.94, 0.62, 6.05], [1.67, 5.53, 4.31], [4.92, 4.87, 9.88], [1.59, 8.43, 4.66], [9.08, 3.9, 0.84]]}}, "density": {"method": "The volume that VASP's r²SCAN+rVV10 gave after the learned potential's quench.", "known_error": "It was 4% from the measured density (root mean square) in 45 oxide glasses and dense films.", "g_per_cm3": 2.91}, "thermal_conductivity": {"method": "Calculated by the harmonic theory of Allen and Feldman, in r²SCAN+rVV10 without spin, by our plane-wave PAW DFT code. That relaxed the cell's atoms again at its volume, to 0.003 eV/Å, and found its force constants by perturbation theory, at 500 eV and Γ. They were interpolated to 4×4×4 wavevectors, with the long-ranged forces of the Born charges. A mode's diffusivity sums its couplings to the others by the heat flux, and we gave that sum's delta function a Gaussian's standard deviation of 2 meV, which is four spacings of the lower half of the modes. The modes have Bose–Einstein statistics, and the structure is frozen at every temperature. Anharmonicity, the long free paths of sound waves, any electrons' heat and a film's interfaces are left out.", "known_error": "It usually reads low, and it failed its check on films. For about 55 bulk oxide glasses at room temperature, it gave a median 0.8 of the measured value, and 0.65 to 1.1 for eight in ten. About a quarter of those were measured as diffusivities, which we multiplied by our own heat capacities. For 19 oxide and nitride films the median was 0.8 too, but that range was 0.5 to 1.6, and it predicted the changes between one laboratory's films no better than assuming none. In–Zn and In–Ga–Zn oxides read 0.45 to 0.75, and no oxide of Hf or Zr could be checked. Other temperatures are nearly unchecked, and the cold values can be much lower still, as Si₃N₄'s was at 100 K.", "cautions": ["Some of these results are doubtful; see the notes after them."], "at_300_k_w_per_m_k": 1.31, "along_x_y_and_z_at_300_k_w_per_m_k": [1.29, 1.25, 1.4], "by_temperature_w_per_m_k": {"100 K": 0.457, "150 K": 0.754, "200 K": 0.99, "250 K": 1.17, "300 K": 1.31, "400 K": 1.5, "500 K": 1.61, "600 K": 1.69}, "notes_on_the_results": {"cautions": ["In this cell, halving or doubling the Gaussian changes the value at 100 K by 18%."]}}, "dielectric_response": {"method": "Perturbation theory in r²SCAN+rVV10 by our DFT code, on a shifted 2×2×2 mesh, with the ions' part from the harmonic modes at Γ. One soft mode can dominate that part in a cell.", "known_error": "These weren't themselves checked against measurements. In 356 oxide cells both constants were a median 2% above those of a method in VASP, whose static constant erred by about 25% against measured oxides. That one was 1.6 to 1.8 times too high for five of nine films with much La or Zr, and only 0.4 to 0.6 of the four highest measured constants, those of Nb₂O₅, SrTa₂O₆, LaLuO₃ and a bismuth borate.", "electronic_dielectric_constant": 3.74, "static_dielectric_constant": 7.39, "mean_born_charges_e": {"B": 2.15, "N": -2.36, "O": -1.9, "Si": 3.3}}, "run_times": ["r²SCAN+rVV10 relaxation, perturbation theory with a field and Allen–Feldman sums in our DFT code (99 atoms): 344 s on 16 vCPUs (AMD EPYC)."]}